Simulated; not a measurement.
{"capacitor": "A film of wurtzite Al₀.₆₇Sc₀.₃₃N (0001), 8 cation planes thick, at the polar bulk's lattice, between Ti-ended TiN(111) electrodes, with 1/3 F added for each outermost cation at the top face", "model": "It's a periodic stack at 0 K, which starts as one domain with abrupt, coherent interfaces, though the search may move their outermost anions. One slab of the electrode joins the film's top to the next image's bottom, which shorts the capacitor. The cell's area is 27.6 Å², each plane has 3 of the film's cations, and the electrodes are strained onto it. The alloy is one ordered arrangement, with the same composition in every layer, and its rarer cations in zigzag chains of neighbours across the film, so its gap can differ from a random alloy's. Unless a change is named, the film starts stoichiometric, in whole bilayers. Polarisation is counted from the flat, layered form's, so it points to the metal-polar face.", "method": "Plane-wave PAW DFT in VASP 6.6.1 at 520 eV, with 6 irreducible k-points, Gaussian smearing of 0.15 eV and no spin. For each face the learned potential PET-MAD proposed structures, from a basin-hopping search of the registry and the outermost atoms' places, at one orientation of the electrode. Where it found several low ones, they were ranked by three DFT steps each, in a film of 6 cation planes whose middle was held as in the bulk. The whole stack's atoms and its third cell vector were then relaxed in r²SCAN+rVV10, with PET-MAD proposing the steps. Every other method is a single point on that structure. A barrier is the distance from the Fermi level to the film's band edge, extrapolated to its outermost cations along the straight line of the electrostatic potential at its middle's atoms, whose slope is the field. In a polar (001) fluorite that line is fitted with a tail from each face, which falls to 31% a plane, so its field is the one that the middle would have without the faces' distortions. r²SCAN+rVV10's edges are those of a crystal that repeats the film's middle, on a Γ-centred mesh and without spin–orbit coupling. Each other method's edges are those, moved by its difference from r²SCAN+rVV10 in the bulk. r²SCAN+rVV10, PBEsol, LDA and RPBE, whose gaps are too small, are each self-consistent in the whole stack, as is TASK, whose gap is wider. The values with HSE06's edges keep r²SCAN+rVV10's potential and Fermi level in the stack. The polarisation is the Berry phase of the crystal that repeats the middle, and the displacement field adds the electrons' response to the film's field, by PBEsol's optical permittivity. A layer's offset is null where it lacks a fifth or more of the bulk's anions. A contact is a pair within 1.2 times the sum of its covalent radii, and isn't a bond where anions lie between two metals.", "known_errors": "These ideal interfaces miss our marks against measured ones, which are rough, oxidised and full of defects. Our 52 barriers with HSE06's edges are a mean of 0.6 eV (28%) off, counting three that we couldn't calculate as wholly wrong, and their changes between electrodes 0.47 eV (94%), with 71% of signs right. In GaN the Fermi level always came out too near the valence band, by up to 1.2 eV. In our own tests, HSE06 in the whole stack differed from its edges alone by a mean of 0.15 eV, and by up to 0.7 (25%). An electrode twice as thick moved two stacks' barriers by up to 0.07 eV (3%), and Quantum ESPRESSO matched VASP's PBEsol barriers to a mean of 0.01 eV (under 1%). The barriers' changes on switching also miss our mark. Eight are a mean of 0.7 eV (130%) from measured ones, which is worse than guessing no change. SrRuO₃'s screening length on BaTiO₃ is 2.1 and 3.4 times two measured ones. An electrode twice as thick moved two stacks' changes by 0.05 eV (14 and 10%). The four built-in voltages that we checked against measurements were a mean of 1.3 V (about 190%) off, and two had the wrong sign. These energies have no measured values to be checked against. Faces of nearly the same energy can have very different barriers, and the search can miss a lower one. Between HfO₂, Hf₀.₅Zr₀.₅O₂ and ZrO₂ on one electrode, beyond the usual shift between those films, 30% of the barriers differed by over 0.25 eV (14% of their mean), and the worst by 2.5 eV, which can reverse the change on switching. So such a difference may come from the face that was found, and not from the film or electrode.", "doubts": ["The electrode is strained by up to 5.6%.", "Some of these results are doubtful; see the notes after them."], "the_film's_bulk": {"lattice": "stress-free", "atoms_in_its_cell": 12, "that_cell's_r²SCAN+rVV10_edges_A": [5.636, 5.657, 4.96], "angles_deg": [90.0, 90.0, 119.9], "gaps_eV": {"r²SCAN+rVV10": 3.28, "PBEsol": 2.8, "LDA": 2.75, "RPBE": 2.94, "TASK": 3.93, "HSE06": 4.2}, "the_polar_phase's_r²SCAN+rVV10_polarisation_across_the_film_uC_per_cm2": 106.3, "its_PBEsol_optical_permittivity": 5.7}, "the_electrodes": {"crystal": "rock-salt TiN", "face": "Ti-ended TiN(111)", "r²SCAN+rVV10_bulk_a_b_c_A": [4.222, 4.222, 4.222], "principal_strains_to_fit_the_film_percent": [-5.1, -5.6], "atomic_planes": 7, "atoms_in_its_first_plane": {"Ti": 4}}, "on_switching": {"about": "Each polarity has its own lowest interfaces, so these include any change in their bonding or registry, which a real electrode may not follow. The effective screening length is ε₀ times the barrier's change over the displacement field's, and is negative where that bonding outweighs the imperfect screening.", "the_bottom_electrode": {"electron_barrier_with_the_polarisation_pointing_away_less_towards_it_eV": {"the_methods_agree_in_sign": "yes", "PBEsol_on_a_finer_k-mesh": -1.12}}, "the_top_electrode": {"electron_barrier_with_the_polarisation_pointing_away_less_towards_it_eV": {"the_methods_agree_in_sign": "yes"}}, "built-in_voltage_as_the_top's_electron_barrier_less_the_bottom's_interpolated_to_no_displacement_field_V": {"the_methods_agree_in_sign": "yes"}, "mean_of_the_two_electron_barriers_upwards_less_downwards_eV": {"r²SCAN+rVV10": -0.11, "PBEsol": -0.09, "LDA": -0.1, "RPBE": -0.1, "TASK": -0.15, "the_methods_agree_in_sign": "yes"}, "energy_polarised_upwards_less_downwards_J_per_m2": {"r²SCAN+rVV10": -0.48, "PBEsol": -0.46, "LDA": -0.46, "RPBE": -0.64, "the_methods_agree_in_sign": "yes", "PBEsol_on_a_finer_k-mesh": -0.46}, "r²SCAN+rVV10_voltage_on_the_top_electrode_that_would_make_both_equally_stable_to_first_order_V": 0.21}, "what_the_change_does": {"about": "These are against the same capacitor with no change. The changed face was searched afresh, so they include any change in its reconstruction or registry, which can outweigh a small change's own effect. The F comes from F₂ at 0 K, with no zero-point energy or correction of the molecule's binding.", "without_the_change": "It stays polar, with 106% of the bulk's polarisation across its middle.", "polarised_upwards": {"outcome": "It stays polar, with 103% of the bulk's polarisation across its middle.", "shift_of_the_top's_electron_barrier_eV": {"the_methods_agree_in_sign": "yes"}, "energy_of_the_change_eV_for_each_atom_added": {"r²SCAN+rVV10": -4.58, "PBEsol": -4.11, "LDA": -4.59, "RPBE": -3.68, "the_methods_agree_in_sign": "yes", "PBEsol_on_a_finer_k-mesh": -4.11}}, "polarised_downwards": {"outcome": "It stays polar, with 106% of the bulk's polarisation across its middle.", "shift_of_the_top's_electron_barrier_eV": {"the_methods_agree_in_sign": "yes"}, "energy_of_the_change_eV_for_each_atom_added": {"r²SCAN+rVV10": -3.75, "PBEsol": -3.31, "LDA": -3.8, "RPBE": -2.58, "the_methods_agree_in_sign": "yes", "PBEsol_on_a_finer_k-mesh": -3.31}}}, "polarised_upwards": {"outcome": "It stays polar, with 103% of the bulk's polarisation across its middle.", "between_the_outermost_cation_planes_A": 17.39, "barriers_at_the_bottom_and_top_eV": {"HSE06's edges on r²SCAN+rVV10's line-up": {"for_electrons": [0.92, 1.62], "for_holes": [3.3, 2.61]}, "r²SCAN+rVV10": {"for_electrons": [0.58, 1.28], "for_holes": [2.73, 2.03]}, "PBEsol": {"for_electrons": [0.42, 1.01], "for_holes": [2.4, 1.81]}, "LDA": {"for_electrons": [0.39, 0.96], "for_holes": [2.38, 1.82]}, "RPBE": {"for_electrons": [0.5, 1.13], "for_holes": [2.47, 1.84]}, "TASK": {"for_electrons": [0.82, 1.6], "for_holes": [3.13, 2.35]}, "PBEsol_on_a_finer_k-mesh": {"for_electrons": [0.41, 1.01], "for_holes": [2.41, 1.81]}}, "r²SCAN+rVV10_in_the_middle": {"upward_polarisation_of_its_structure_at_no_field_uC_per_cm2": 109.3, "upward_displacement_field_uC_per_cm2": 111.4, "strain_across_the_film_percent": 0.6}, "r²SCAN+rVV10_cation_planes_from_the_bottom": {"height_A": [0.0, 2.46, 4.94, 7.44, 9.94, 12.42, 14.89, 17.39], "cations'_offset_above_their_layer's_anions_A": [0.62, 0.51, 0.52, 0.53, 0.53, 0.51, 0.51, 0.54], "that_offset_in_the_bulk_A": [0.5, 0.5, 0.5, 0.5, 0.5, 0.5, 0.5, 0.5], "states_at_the_Fermi_level_per_eV_and_cation": [0.053, 0.0067, 0.0007, 8.1e-05, 6.8e-05, 0.00027, 0.0024, 0.022], "cations'_mean_Bader_charge_e": [2.14, 2.23, 2.23, 2.23, 2.22, 2.22, 2.23, 1.99]}, "r²SCAN+rVV10_interfaces": {"bottom": {"outermost_cations_to_the_electrode's_first_plane_A": 2.46, "that_plane's_buckling_A": 0.08, "outermost_non-metals'_heights_beyond_those_cations_A": {"N": [0.19, 0.82, 0.85]}, "contacts_from_the_film_to_the_electrode": [{"pair": "N–Ti", "per_nm2": 25.3, "shortest_and_mean_A": [2.23, 2.31]}, {"pair": "Al–Ti", "per_nm2": 14.5, "shortest_and_mean_A": [2.63, 2.86]}, {"pair": "Sc–Ti", "per_nm2": 14.5, "shortest_and_mean_A": [2.69, 3.17]}], "Bader_charge_of_the_electrode's_nearer_half_e_per_nm2": 5.77, "outermost_non-metals'_mean_Bader_charges_e": {"N": -2.18}, "search": "Of 192 structures relaxed on PET-MAD, no other was distinct and low enough to try in DFT."}, "top": {"outermost_cations_to_the_electrode's_first_plane_A": 2.99, "that_plane's_buckling_A": 0.15, "outermost_non-metals'_heights_beyond_those_cations_A": {"F": [1.58], "N": [-0.55, -0.55, -0.53]}, "contacts_from_the_film_to_the_electrode": [{"pair": "F–Ti", "per_nm2": 10.9, "shortest_and_mean_A": [2.14, 2.15]}, {"pair": "Sc–Ti", "per_nm2": 3.6, "shortest_and_mean_A": [2.95, 2.95]}, {"pair": "Al–Ti", "per_nm2": 10.9, "shortest_and_mean_A": [3.25, 3.25]}], "Bader_charge_of_the_electrode's_nearer_half_e_per_nm2": 0.95, "outermost_non-metals'_mean_Bader_charges_e": {"F": -0.91, "N": -2.24}, "search": "PET-MAD relaxed 192 structures, and DFT tried 4. In J/m² over the chosen one they had 0.00, 0.08, 0.39, 0.14 in r²SCAN+rVV10, roughly, and 0.00, 0.01, 0.19, 0.22 on PET-MAD."}}, "r²SCAN+rVV10_structure": {"formula": "N36Sc8Al16F1Ti16", "cell_A": [[5.636, 0.0, 0.0], [-2.818, 4.905, 0.0], [-1.26, 2.456, 30.299]], "atoms_x_y_z_A": "Ti 1.73 3.25 -4.90; Ti 0.34 0.80 -4.89; Ti -1.07 3.26 -4.89; Ti 3.14 0.79 -4.89; N 4.55 1.62 -3.68; N 3.15 4.10 -3.66; N 1.76 1.62 -3.64; N 0.32 4.06 -3.64; Ti 1.73 4.90 -2.49; Ti 0.32 2.41 -2.48; Ti 3.16 2.50 -2.47; Ti -1.07 4.89 -2.40; N 1.72 3.11 -0.85; N 4.54 1.78 -0.82; N -0.84 4.90 -0.19; Al 2.79 1.66 -0.01; Al -0.03 3.23 0.00; Sc 2.72 4.90 0.01; N 0.14 3.06 1.84; N 2.96 1.84 1.84; N 2.67 4.90 2.17; Sc -0.84 4.90 2.32; Al -0.93 1.69 2.53; Al 1.89 3.21 2.53; N -1.02 1.80 4.39; N 1.80 3.10 4.39; N -0.75 4.90 4.50; Sc 2.79 4.90 4.84; Al 0.03 3.24 4.99; Al 2.85 1.66 4.99; N 0.10 3.13 6.87; N 2.92 1.77 6.87; N 2.70 4.90 7.01; Sc -0.87 4.90 7.42; Al 1.89 3.23 7.45; Al -0.93 1.67 7.46; N 1.81 3.13 9.33; N -1.01 1.77 9.34; N -0.79 4.90 9.57; Sc 2.75 4.90 9.91; Al 2.85 1.69 9.95; Al 0.04 3.21 9.96; N 0.13 3.11 11.83; N 2.93 1.81 11.83; N 2.68 4.90 12.06; Sc 1.98 0.00 12.32; Al -0.94 1.70 12.45; Al 1.88 3.21 12.49; N -1.02 1.81 14.32; N 1.81 3.11 14.39; N 2.08 0.00 14.42; Sc 0.00 0.04 14.77; Al -0.01 3.25 14.95; Al 2.87 1.64 14.95; N 0.05 3.14 16.84; N 2.91 1.74 16.85; N 5.51 0.01 16.87; Al 1.88 3.26 17.12; Al -0.93 1.64 17.52; Sc -0.93 4.90 17.54; F 1.89 3.25 18.97; Ti 4.72 0.01 20.34; Ti 0.46 2.43 20.35; Ti 3.32 2.42 20.35; Ti -0.92 4.89 20.49; N 1.89 3.26 21.56; N 0.47 0.82 21.58; N 3.31 0.81 21.59; N -0.93 3.25 21.59; Ti 1.89 1.63 22.82; Ti -2.34 4.08 22.83; Ti 0.49 4.07 22.83; Ti -0.93 1.63 22.83; N 0.48 2.44 24.10; N -0.93 4.90 24.11; N 3.30 2.44 24.12; N 1.89 4.89 24.12"}}, "polarised_downwards": {"outcome": "It stays polar, with 106% of the bulk's polarisation across its middle.", "between_the_outermost_cation_planes_A": 17.4, "barriers_at_the_bottom_and_top_eV": {"HSE06's edges on r²SCAN+rVV10's line-up": {"for_electrons": [2.13, 0.64], "for_holes": [2.08, 3.57]}, "r²SCAN+rVV10": {"for_electrons": [1.79, 0.3], "for_holes": [1.51, 3.0]}, "PBEsol": {"for_electrons": [1.52, 0.09], "for_holes": [1.29, 2.72]}, "LDA": {"for_electrons": [1.47, 0.07], "for_holes": [1.29, 2.69]}, "RPBE": {"for_electrons": [1.64, 0.2], "for_holes": [1.32, 2.76]}, "TASK": {"for_electrons": [2.12, 0.6], "for_holes": [1.82, 3.34]}, "PBEsol_on_a_finer_k-mesh": {"for_electrons": [1.53, 0.09], "for_holes": [1.28, 2.72]}}, "r²SCAN+rVV10_in_the_middle": {"upward_polarisation_of_its_structure_at_no_field_uC_per_cm2": -112.3, "upward_displacement_field_uC_per_cm2": -116.6, "strain_across_the_film_percent": 0.7}, "r²SCAN+rVV10_cation_planes_from_the_bottom": {"height_A": [0.0, 2.52, 5.0, 7.5, 10.01, 12.5, 14.98, 17.4], "cations'_offset_above_their_layer's_anions_A": [-0.57, -0.53, -0.54, -0.55, -0.54, -0.53, -0.6, -1.15], "that_offset_in_the_bulk_A": [-0.5, -0.5, -0.5, -0.5, -0.5, -0.5, -0.5, -0.5], "states_at_the_Fermi_level_per_eV_and_cation": [0.029, 0.0088, 0.0015, 0.00024, 0.00015, 0.00065, 0.0047, 0.019], "cations'_mean_Bader_charge_e": [1.74, 2.22, 2.22, 2.23, 2.23, 2.23, 2.18, 1.86]}, "r²SCAN+rVV10_interfaces": {"bottom": {"outermost_cations_to_the_electrode's_first_plane_A": 2.61, "that_plane's_buckling_A": 0.21, "outermost_non-metals'_heights_beyond_those_cations_A": {"N": [-0.59, -0.59, -0.53]}, "contacts_from_the_film_to_the_electrode": [{"pair": "Sc–Ti", "per_nm2": 25.3, "shortest_and_mean_A": [2.78, 3.69]}, {"pair": "Al–Ti", "per_nm2": 21.7, "shortest_and_mean_A": [3.01, 3.03]}], "Bader_charge_of_the_electrode's_nearer_half_e_per_nm2": -0.16, "outermost_non-metals'_mean_Bader_charges_e": {"N": -2.23}, "search": "PET-MAD relaxed 192 structures, and DFT tried 4. In J/m² over the chosen one they had 0.00, 0.58, 0.59, 0.72 in r²SCAN+rVV10, roughly, and 0.00, 0.15, 0.19, 0.21 on PET-MAD."}, "top": {"outermost_cations_to_the_electrode's_first_plane_A": 2.58, "that_plane's_buckling_A": 0.12, "outermost_non-metals'_heights_beyond_those_cations_A": {"F": [1.25], "N": [1.0, 1.22, 1.24]}, "contacts_from_the_film_to_the_electrode": [{"pair": "N–Ti", "per_nm2": 32.6, "shortest_and_mean_A": [2.04, 2.15]}, {"pair": "F–Ti", "per_nm2": 10.9, "shortest_and_mean_A": [2.12, 2.15]}, {"pair": "Al–Ti", "per_nm2": 21.7, "shortest_and_mean_A": [2.8, 2.98]}, {"pair": "Sc–Ti", "per_nm2": 10.9, "shortest_and_mean_A": [3.21, 3.23]}], "the_film_is_reconstructed_here": "Its outermost cations lie up to 1.3 Å from the bulk's sites.", "this_face_has_reacted": "The electrode took 2 of the film's N in each cell, against 3 of its cations in a plane.", "Bader_charge_of_the_electrode's_nearer_half_e_per_nm2": 11.05, "outermost_non-metals'_mean_Bader_charges_e": {"F": -0.85, "N": -2.01}, "search": "PET-MAD relaxed 192 structures, and DFT tried 4. In J/m² over the chosen one they had 0.24, 0.19, 0.38, 0.00 in r²SCAN+rVV10, roughly, and -0.16, -0.05, -0.04, 0.00 on PET-MAD."}}, "r²SCAN+rVV10_structure": {"formula": "N36Sc8Al16F1Ti16", "cell_A": [[5.636, 0.0, 0.0], [-2.818, 4.905, 0.0], [0.082, -0.437, 30.083]], "atoms_x_y_z_A": "N 2.31 2.46 -6.35; N 3.72 0.00 -6.35; N -1.92 4.90 -6.35; N -0.51 2.45 -6.34; Ti 2.31 0.82 -5.05; Ti 0.90 3.26 -5.05; Ti 5.14 0.82 -5.05; Ti 3.72 3.27 -5.04; N -0.53 4.09 -3.81; N 3.73 1.66 -3.81; N 0.90 1.63 -3.80; N 2.32 4.08 -3.80; Ti 3.72 0.01 -2.75; Ti -0.49 2.48 -2.58; Ti 2.32 2.43 -2.58; Ti 0.87 0.01 -2.54; Al -1.86 3.26 -0.02; Al 0.95 1.66 -0.02; Sc 3.74 0.01 0.03; N 0.21 0.01 0.53; N 2.73 1.81 0.59; N -0.08 3.11 0.59; Al 2.81 1.70 2.47; Al -0.01 3.23 2.47; Sc 0.08 0.01 2.61; N 3.60 0.01 2.90; N -1.78 3.11 3.12; N 1.04 1.81 3.12; Al 3.77 3.22 4.99; Al 0.95 1.70 4.99; Sc 3.67 0.01 5.03; N 0.13 0.01 5.39; N 2.73 1.78 5.62; N -0.09 3.14 5.62; Al 2.81 1.68 7.49; Al -0.01 3.24 7.49; Sc 0.05 0.00 7.52; N 3.62 0.01 7.95; N 1.02 1.77 8.09; N -1.80 3.14 8.11; Al 0.95 1.67 9.96; Al 3.77 3.24 9.98; Sc 3.71 0.01 10.09; N 0.16 0.01 10.47; N 2.72 1.80 10.58; N -0.09 3.11 10.58; Al 2.78 1.69 12.43; Al 0.00 3.22 12.44; Sc 0.07 0.02 12.63; N 3.59 0.01 12.84; N -1.76 3.08 13.07; N 1.05 1.83 13.18; Al 3.77 3.23 14.90; Sc 3.60 0.06 14.98; Al 0.87 1.69 15.07; N -2.73 4.87 15.26; N -0.16 3.16 15.73; N 2.65 1.94 15.77; Sc 2.31 3.74 17.20; Al 3.35 1.20 17.41; Al -0.34 3.61 17.60; N 3.83 2.76 18.40; N 1.02 2.90 18.62; N 2.32 0.32 18.64; F 5.28 0.40 18.65; Ti 2.38 2.01 19.91; Ti -0.40 2.06 19.98; Ti -1.79 4.45 20.01; Ti 0.96 4.46 20.03; N 5.22 0.39 21.21; N 3.80 2.83 21.21; N 0.99 2.83 21.25; N 2.39 0.39 21.25; Ti 2.40 3.65 22.44; Ti 3.81 1.20 22.44; Ti 0.98 1.20 22.45; Ti -0.42 3.65 22.47"}}, "notes_on_the_results": {"doubts": ["With the film polarised downwards, the top face reacted in the search and isn't abrupt, as the electrode took 2 of the film's N in each cell, against 3 of its cations in a plane.", "With the film polarised downwards, in r²SCAN+rVV10 a band edge at a face is within 0.3 eV of the Fermi level or past it, so carriers may spill into the film and screen it more than they would with the true gap."]}, "run_times": ["r²SCAN+rVV10 relaxation of the film's bulk crystal in VASP (12 atoms): 1,844 s on 32 vCPUs (AMD EPYC).", "r²SCAN+rVV10, PBEsol, LDA, RPBE, TASK band edges of the film's bulk crystal in VASP (12 atoms): 82 s on 32 vCPUs (Intel Xeon).", "HSE06 band edges of the film's bulk crystal in VASP (12 atoms): 927 s on 32 vCPUs (AMD EPYC).", "r²SCAN+rVV10 Berry phases and PBEsol optical permittivity of the film's bulk crystal in VASP (12 atoms): 672 s on 32 vCPUs (AMD EPYC).", "r²SCAN+rVV10 relaxation of an electrode's bulk crystal in VASP (8 atoms): 752 s on 16 vCPUs (AMD EPYC).", "r²SCAN+rVV10 relaxation and single points of a molecule in VASP (2 atoms): 257 s on 16 vCPUs (AMD EPYC).", "search for an interface's structure with the learned potential PET-MAD, 4 runs (52 to 53 atoms): 140 to 251 s each on 32 vCPUs (AMD EPYC, Intel Xeon).", "first relaxation of a capacitor with the learned potential PET-MAD, 15 runs (64 to 77 atoms): 13 to 142 s each on 8 vCPUs (AMD EPYC, Intel Xeon).", "r²SCAN+rVV10 relaxation of a capacitor in VASP, with steps from PET-MAD, 15 runs (64 to 77 atoms): 883 to 1,923 s each on 32 vCPUs (AMD EPYC, Intel Xeon).", "r²SCAN+rVV10 single point of a capacitor in VASP, with Bader charges by critic2, 3 runs (76 to 77 atoms): 509 to 802 s each on 32 vCPUs (AMD EPYC, Intel Xeon).", "PBEsol, LDA, RPBE single points of a capacitor in VASP, 3 runs (76 to 77 atoms): 321 to 511 s each on 32 vCPUs (AMD EPYC, Intel Xeon).", "PBEsol single point of a capacitor in VASP, 3 runs (76 to 77 atoms): 373 to 393 s each on 32 vCPUs (AMD EPYC, Intel Xeon).", "r²SCAN+rVV10 single point of a capacitor with spin in VASP, 3 runs (76 to 77 atoms): 827 to 1,774 s each on 32 vCPUs (AMD EPYC).", "TASK single point of a capacitor in VASP, 3 runs (76 to 77 atoms): 473 to 521 s each on 32 vCPUs (AMD EPYC, Intel Xeon).", "r²SCAN+rVV10 band edges and Berry phase of a crystal that repeats the film's middle in VASP, 3 runs (12 atoms): 99 to 117 s each on 32 vCPUs (AMD EPYC, Intel Xeon)."]}